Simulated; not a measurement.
{"formula": "Ti7As2S2", "space_group": "Imm2", "property": "electric field gradients and quadrupole couplings", "method": {"name": "r²SCAN", "program": "dft", "known_error": "In our tests on 74 crystals, 83 quadrupole couplings of various elements lay typically 10% from the measured ones, and within 25% four times in five, though small ones can be far off."}, "notes": ["The gradients are for atoms at rest. Vzz is the tensor's principal value of largest size. A coupling is the size of eQVzz/h, for the isotope's tabulated quadrupole moment Q (Stone, IAEA, INDC(NDS)-0833, 2021). A site's number counts its element's sites in the structure's order."], "caution": "Some of these results are doubtful; see the notes after them.", "structure": {"cell": {"a": 3.355, "b": 12.972, "c": 7.736}, "sites": [["Ti", "2a", 0, 0, 0], ["Ti", "4d", 0, 0.121, 0.4082], ["Ti", "4d", 0, 0.3198, 0.6261], ["Ti", "4d", 0, 0.3494, 0.2344], ["As", "2a", 0, 0, 0.6687], ["As", "2b", 0, 0.5, 0.7573], ["S", "4d", 0, 0.2404, 0.9261]], "relaxed_in": "r²SCAN", "starting_structure": "a calculated one from the Alexandria database"}, "values": {"sites": {"Ti1": {"Vzz_1e21_V_per_m2": 3.26, "asymmetry": 0.3, "isotope": "49Ti", "quadrupole_coupling_size_MHz": 19.5, "highest_NQR_line_MHz": 4.14}, "Ti2": {"Vzz_1e21_V_per_m2": 2.32, "asymmetry": 0.82, "isotope": "49Ti", "quadrupole_coupling_size_MHz": 13.9, "highest_NQR_line_MHz": 2.76}, "Ti3": {"Vzz_1e21_V_per_m2": -1.45, "asymmetry": 0.4, "isotope": "49Ti", "quadrupole_coupling_size_MHz": 8.66, "highest_NQR_line_MHz": 1.83}, "Ti4": {"Vzz_1e21_V_per_m2": -0.61, "asymmetry": 0.62, "isotope": "49Ti", "quadrupole_coupling_size_MHz": 3.67, "highest_NQR_line_MHz": 0.755}, "As1": {"Vzz_1e21_V_per_m2": -4.11, "asymmetry": 0.88, "Vzz_axis": "along c (towards a neighbouring Ti)", "isotope": "75As", "quadrupole_coupling_size_MHz": 30.9, "highest_NQR_line_MHz": 17.4}, "As2": {"Vzz_1e21_V_per_m2": 0.76, "asymmetry": 0.97, "isotope": "75As", "quadrupole_coupling_size_MHz": 5.69, "highest_NQR_line_MHz": 3.26}, "S": {"Vzz_1e21_V_per_m2": -2.76, "asymmetry": 0.81, "isotope": "33S", "quadrupole_coupling_size_MHz": 4.63, "highest_NQR_line_MHz": 2.56}}}, "ground_state": {"method": "r²SCAN", "program": "dft", "energy_above_hull_meV_per_atom": 68, "magnetic_order": "none"}, "notes_on_the_results": {"notes": ["By Löwdin's projections, As1's p orbital along the axis of Vzz holds 1.35 electrons, and the two across it 1.31 each on average; As2's p orbital along the axis of Vzz holds 1.30 electrons, and the two across it 1.34 each on average. These counts move charge from anions to cations, so they compare only between sites with like neighbours, and to about 0.03 electron. In our tests an imbalance of under 0.2 electron followed the gradient poorly.", "At Ti1, Ti2, Ti3, Ti4 and S, a coarser mesh of k-points may change the gradient by up to a quarter, or by 0.04 × 10²¹ V/m² where it is small.", "Where the asymmetry is near 1, Vzz's sign and axis say little."]}, "run_times": {"this_property": ["r²SCAN single point with electric field gradients (11 atoms, 1,500 k-points): 56 s on 16 vCPUs (Intel Xeon).", "r²SCAN single point with electric field gradients (11 atoms, 540 k-points): 96 s on 4 vCPUs (Intel Xeon).", "r²SCAN single point (11 atoms, 540 k-points): 2.0 min on 4 vCPUs (Intel Xeon).", "Together these used 29 vCPU-minutes."]}}